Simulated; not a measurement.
{"formula": "RaZrO3", "space_group": "Pm-3m", "property": "electric field gradients and quadrupole couplings", "method": {"name": "r²SCAN", "program": "dft", "known_error": "In our tests on 74 crystals, 83 quadrupole couplings of various elements lay typically 10% from the measured ones, and within 25% four times in five, though small ones can be far off."}, "notes": ["The gradients are for atoms at rest. Vzz is the tensor's principal value of largest size. A coupling is the size of eQVzz/h, for the isotope's tabulated quadrupole moment Q (Stone, IAEA, INDC(NDS)-0833, 2021).", "The values leave out spin–orbit coupling.", "The remaining notes are on the crystal's structure and ground state.", "Nearly all the compounds of Ra from which the hull is built are copies of like elements' compounds, so a missing competing phase is likelier than usual.", "The gap in r²SCAN is typically 20 to 30% too narrow, by our tests."], "values": {"sites": {"Ra": {"Vzz_1e21_V_per_m2": 0.0}, "Zr": {"Vzz_1e21_V_per_m2": 0.0}, "O": {"Vzz_1e21_V_per_m2": -0.23, "asymmetry": 0.0, "Vzz_axis": "along ⟨100⟩ (towards a neighbouring Zr)", "isotope": "17O", "quadrupole_coupling_size_MHz": 0.143, "highest_NQR_line_MHz": 0.043}}}, "structure": {"cell": {"a": 4.245}, "sites": [["Ra", "1a", 0, 0, 0], ["Zr", "1b", 0.5, 0.5, 0.5], ["O", "3c", 0, 0.5, 0.5]], "relaxed_in": "r²SCAN", "starting_structure": "a guess, made by putting other elements into another crystal's structure, with its cell estimated from like compounds, by learned potentials and a fit to DFT's volumes"}, "ground_state": {"method": "r²SCAN", "program": "dft", "energy_above_hull_meV_per_atom": 0, "magnetic_order": "none"}, "notes_on_the_results": {"notes": ["Among the atoms of O, Vzz lies along 3 different directions.", "By Löwdin's projections, O's p orbital along the axis of Vzz holds 1.65 electrons, and the two across it 1.67 each on average. These counts move charge from anions to cations, so they compare only between sites with like neighbours, and to about 0.03 electron. In our tests an imbalance of under 0.2 electron followed the gradient poorly."]}, "run_times": {"this_property": ["r²SCAN single point with electric field gradients (5 atoms, 500 k-points): 6 s on 4 vCPUs (Intel Xeon).", "r²SCAN single point (5 atoms, 500 k-points): 6 s on 4 vCPUs (Intel Xeon).", "Together these used 48 vCPU-seconds."]}}